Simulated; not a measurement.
{"formula": "Ti3AlC2", "space_group": "P6_3/mmc", "property": "the elastic constants, and the bulk, shear and Young's moduli", "method": {"name": "small strains, starting from the crystal as relaxed in optB86b-vdW", "program": "VASP 6.6.1", "run_in": "optB86b-vdW", "as_run": ["VASP strained the relaxed crystal, in optB86b-vdW."], "in_general": "The cell is strained slightly along each independent direction, its atoms are relaxed, and the elastic constants are read from the stresses, in the ground state's own method and magnetic order. The moduli are Hill's means for a dense polycrystal at 0 K. They say how a perfect crystal gives at first, and nothing of when it yields or breaks. Our DFT code, VASP or ABINIT gives the forces and stresses, and our own scripts fit the constants to them. Outside our DFT code they also relax the atoms, and they correct VASP's stress for its cutoff."}, "notes": ["VASP strained the relaxed crystal, in optB86b-vdW."], "values": {"bulk_modulus_in_GPa": 163, "shear_modulus_in_GPa": 131, "Young's_modulus_in_GPa": 309}, "structure": {"cell": {"a": 3.066, "c": 18.562}, "sites": [["Ti", "2a", 0, 0, 0], ["Ti", "4f", "1/3", "2/3", 0.1271], ["Al", "2b", 0, 0, 0.25], ["C", "4f", "1/3", "2/3", 0.5693]], "relaxed_in": "optB86b-vdW", "starting_structure": "a calculated one from the Materials Project"}, "notes_on_the_results": {"notes": ["Elastic constants in GPa (atoms relaxed under strains of about 2%, x along a and y in the plane of a and b): C₁₁ = 363, C₁₂ = 78.4, C₁₃ = 73.1, C₃₃ = 301, C₄₄ = 123.", "A polycrystal, by Hill's mean: bulk modulus 163 GPa, shear modulus 131 GPa, Young's modulus 309 GPa, Poisson's ratio 0.18."]}, "run_times": {"this_calculation": ["The learned potential PET-OMat, finite-difference Hessian to precondition DFT's relaxation, 4 runs (12 atoms): 11 s each on 4 vCPUs (AMD EPYC), summing to 44 s.", "VASP, optB86b-vdW relaxation in a fixed cell for the elastic constants, 4 runs (12 atoms, 1,444 k-points, 3 steps): 11 to 41 min each on 16 vCPUs, summing to 1.7 h.", "Together these used 27 vCPU-hours."]}}